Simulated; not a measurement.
{"formula": "SrCaMnTiO6", "space_group": "Pma2", "property": "lattice thermal conductivity", "of": {"temperature_K": 300}, "method": {"name": "harmonic phonons by finite displacements in r²SCAN+U", "program": "Our DFT code for the forces and phonopy 4.13 for the interpolation, with our own scripts for the force constants and sums", "known_error": "In our tests of r²SCAN, 11 of 136 crystals with a measured structure had an imaginary mode, and in 7 crystals whose lowest mode was at 20i to 73i cm⁻¹, VASP's lay within 9 cm⁻¹ of it."}, "notes": ["The remaining notes are on the crystal's structure and ground state.", "In our tests on oxides, the gap in r²SCAN with a U missed measured ones by 0.5 eV on average, and was about as often too wide as too narrow.", "r²SCAN+U can choose the wrong magnetic order, or give one to a crystal that really has none."], "caution": "Some of these results are doubtful; see the notes after them.", "values": {"conductivity_W_per_m_K": null}, "structure": {"cell": {"a": 5.401, "b": 5.431, "c": 7.605}, "sites": [["Sr", "2c", 0.25, 0.2466, 0], ["Ca", "2c", 0.25, 0.2539, 0.488], ["Mn", "2c", 0.25, 0.7519, 0.2488], ["Ti", "2c", 0.25, 0.7517, 0.7399], ["O", "2a", 0, 0, 0.2218], ["O", "2a", 0, 0, 0.7679], ["O", "2b", 0, 0.5, 0.2851], ["O", "2b", 0, 0.5, 0.7106], ["O", "2c", 0.25, 0.704, 0.0021], ["O", "2c", 0.25, 0.8141, 0.4901]], "relaxed_in": "r²SCAN+U (U = 1.7 eV on Mn and 1.4 eV on Ti)", "starting_structure": "a calculated one from the Materials Project"}, "ground_state": {"method": "r²SCAN+U", "program": "our DFT code", "energy_above_hull_meV_per_atom": 30, "magnetic_order": "antiferromagnetic"}, "notes_on_the_results": {"notes": ["No conductivity was calculated, since the Boltzmann equation needs every phonon to be real.", "There are imaginary modes at 2 of the 8 wavevectors that were calculated. The lowest calculated mode is 89i cm⁻¹ at Γ. It has 84% of its kinetic energy on O. O moves furthest. So the crystal would distort at 0 K, unless zero-point motion prevents it. Heat can make such a structure stable, which harmonic phonons can't show.", "The remaining notes are on the crystal's structure and ground state.", "Another structure of this formula, one from the Materials Project in space group P2_1, lies 19 meV per atom below the crystal."]}, "run_times": {"this_property": ["Our DFT code, r²SCAN+U single point, 159 runs (spin-polarised): from 45 s (40 atoms, 64 k-points) to 6.2 min (80 atoms, 32 k-points) on 16 vCPUs, summing to 7.6 h.", "Our DFT code, PBEsol+U single point, 3 runs (40 atoms, spin-polarised): from 48 s (18 k-points) to 3.5 min (96 k-points) on 4 vCPUs (Intel Xeon), summing to 6.6 min.", "Our DFT code, PBEsol+U relaxation (40 atoms, 50 k-points, spin-polarised, 7 steps): 2.7 min on 4 vCPUs (AMD EPYC 9R45).", "Our DFT code, PBEsol+U single point with band energies (40 atoms, 100 k-points, bands at 90 k-points, spin-polarised): 7 s on one H100 GPU.", "Our DFT code, PBEsol+U single point with band energies (40 atoms, 100 k-points, bands at 4 k-points, spin-polarised): 4.9 min on 4 vCPUs (Intel Xeon Platinum 8488C).", "Our DFT code, PBEsol+U DFPT permittivity and Born charges with their ground state (40 atoms, 50 k-points, further k-points of its own for the field's response, spin-polarised): 11 min on 16 vCPUs (Intel Xeon).", "phonopy, phonon spectrum and thermal properties from given force constants (20 atoms): 4 s on 4 vCPUs (AMD EPYC).", "phonopy, phonon density of states from given force constants (20 atoms): 2 s on 4 vCPUs (AMD EPYC).", "Together these used 125 vCPU-hours and 7 s of an H100."]}}